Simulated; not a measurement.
{"formula": "KCuF6", "space_group": "C2/m", "property": "orbital make-up of the electronic states", "method": {"name": "r²SCAN, with Löwdin's projections of the states", "program": "our DFT code", "known_error": "In our tests on 61 crystals, our DFT code and VASP agreed within 0.05 eV on a centre and 1 point on a share nine times in ten, but another choice of orbitals often changes a share by 10 to 60% of itself, and typically moves a centre by 0.1 eV, or by 0.3 for an early metal's d and 0.7 for a metal's p."}, "notes": ["Our DFT code projects the states on free atoms' orbitals, made orthogonal by Löwdin's method, and our own script averages over energy, so counts and shares are approximate.", "A shell's centre is the mean energy of the middle 80% of its filled states, over all its element's atoms, and its marks are the means around their 10% and 90% points. Its count includes its share of the bonds, so a formally empty shell has one too.", "What a shell has below the lowest energy that is counted, as in the 2s bands of N, O and F, is left out, so its count can be short.", "Energies are from the valence-band top, and states are counted down to −12 eV, or −17 for K 3p. A shell may have gaps between its marks, so its centre is a mean and needn't be a level. Weight in a distant band can pull a mark far out, and the centre too.", "The shares of the highest filled and the lowest empty state are means over any states that are degenerate with them. Those within 0.3 eV can differ, since a flatter band nearby can outweigh that state.", "The rest of the states lies in shells that aren't named, such as most elements' outer s, or in no orbital, as between the atoms. Most metals' empty p shells aren't projected on, so their neighbours' counts and shares take in part of that weight.", "The remaining notes are on the crystal's structure and ground state.", "In our tests on oxides and fluorides of Cu or Ag that is beyond divalent, the gap in r²SCAN was typically 45 to 65% narrower than HSE06's, which may itself be too wide."], "values": {"filled_shells": {"K 3p": {"electrons_per_atom": 6.0, "centre_eV": -8.95, "lower_mark_eV": -9.0, "upper_mark_eV": -8.9}, "Cu 3d": {"electrons_per_atom": 8.4, "centre_eV": -4.99, "lower_mark_eV": -5.6, "upper_mark_eV": -2.0}, "F 2p": {"electrons_per_atom": 5.5, "centre_eV": -1.54, "lower_mark_eV": -4.4, "upper_mark_eV": -0.4}}, "shares_within_0.3_eV_of_the_valence_band_top_percent": {"F 2p": 99}, "shares_within_0.3_eV_of_the_conduction_band_bottom_percent": {"F 2p": 65, "Cu 3d": 33, "the rest": 2}, "shares_of_the_highest_filled_state_percent": {"F 2p": 100}, "shares_of_the_lowest_empty_state_percent": {"F 2p": 63, "Cu 3d": 34, "the rest": 3}}, "structure": {"cell": {"a": 9.057, "b": 5.275, "c": 5.67, "beta": 123.37}, "sites": [["K", "2a", 0, 0, 0], ["Cu", "2d", 0, 0.5, 0.5], ["F", "4i", 0.3872, 0, 0.6726], ["F", "8j", 0.1443, 0.2654, 0.7344]], "relaxed_in": "r²SCAN", "starting_structure": "a calculated one from the Alexandria database"}, "ground_state": {"method": "r²SCAN", "program": "our DFT code", "energy_above_hull_meV_per_atom": 45, "magnetic_order": "none"}, "notes_on_the_results": {"notes": ["The highest energy at which K 3p holds most of the states is −8.88 eV, and the next band begins 3.10 eV above that."]}, "run_times": {"this_property": ["Our DFT code, r²SCAN single point with density of states (8 atoms, 7×7×7 k-mesh, 15×15×15 k-mesh for the density of states): 21 s on 16 vCPUs (Intel Xeon)."]}}